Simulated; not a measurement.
{"formula": "MgAl2B28", "space_group": "P1", "property": "spin–orbit splittings at the band edges", "method": {"name": "r²SCAN with spin–orbit coupling", "program": "dft", "known_error": "In our tests on 11 semiconductors with no atom heavier than tellurium, r²SCAN's split-off energies were typically 5% under the measured ones (in Carrier and Wei, arXiv:cond-mat/0403409), while its gaps are usually too narrow, and its spin splittings have had only one test against measurement (Sakano et al., arXiv:1205.3005)."}, "notes": ["The bands, and so the gap, were made self-consistent with spin–orbit coupling, with no atom moved.", "Coordinates of k are in the reciprocal axes of the conventional cell."], "caution": "The crystal's structure or ground state is in some doubt; see the notes after the results.", "structure": {"cell": {"a": 7.159, "b": 7.16, "c": 10.931, "alpha": 101.39, "beta": 102.52, "gamma": 111.38}, "sites": [["Mg", "1a", -0.0048, -0.0004, -0.0035], ["Mg", "1a", 0.4899, 0.2032, 0.2805], ["Al", "1a", 0.0111, 0.6215, 0.3887], ["Al", "1a", 0.2978, 0.6463, 0.6563], ["Al", "1a", 0.7198, 0.5914, 0.125], ["Al", "1a", 0.9558, 0.2638, 0.6966], ["B", "1a", 0.0377, 0.5257, 0.1832], ["B", "1a", 0.0406, 0.3854, 0.0303], ["B", "1a", 0.041, 0.6471, 0.0556], ["B", "1a", 0.115, 0.9751, 0.3083], ["B", "1a", 0.1177, 0.2132, 0.2801], ["B", "1a", 0.123, 0.9885, 0.4757], ["B", "1a", 0.1291, 0.3705, 0.4334], ["B", "1a", 0.1327, 0.2359, 0.5525], ["B", "1a", 0.1949, 0.575, 0.8151], ["B", "1a", 0.1987, 0.807, 0.2247], ["B", "1a", 0.2, 0.3859, 0.1881], ["B", "1a", 0.207, 0.8427, 0.5659], ["B", "1a", 0.2108, 0.5757, 0.9749], ["B", "1a", 0.2277, 0.011, 0.8429], ["B", "1a", 0.2755, 0.214, 0.437], ["B", "1a", 0.2922, 0.382, 0.7179], ["B", "1a", 0.2938, 0.6489, 0.3065], ["B", "1a", 0.3032, 0.8366, 0.0924], ["B", "1a", 0.3069, 0.4189, 0.0554], ["B", "1a", 0.3073, 0.6424, 0.4668], ["B", "1a", 0.3692, 0.851, 0.8514], ["B", "1a", 0.3713, 0.9903, 0.727], ["B", "1a", 0.3823, 0.2391, 0.8052], ["B", "1a", 0.3845, 0.0118, 0.0018], ["B", "1a", 0.3902, 0.2514, 0.9717], ["B", "1a", 0.4594, 0.5778, 0.2244], ["B", "1a", 0.4628, 0.8367, 0.25], ["B", "1a", 0.4661, 0.7002, 0.094], ["B", "1a", 0.5331, 0.5186, 0.6842], ["B", "1a", 0.5377, 0.3847, 0.5287], ["B", "1a", 0.5432, 0.646, 0.5548], ["B", "1a", 0.6092, 0.9683, 0.8084], ["B", "1a", 0.6191, 0.9813, 0.9754], ["B", "1a", 0.6215, 0.2082, 0.7807], ["B", "1a", 0.6293, 0.2329, 0.0526], ["B", "1a", 0.632, 0.3712, 0.9298], ["B", "1a", 0.6926, 0.8011, 0.7245], ["B", "1a", 0.695, 0.3836, 0.6862], ["B", "1a", 0.6978, 0.5815, 0.3142], ["B", "1a", 0.7044, 0.8361, 0.0621], ["B", "1a", 0.7116, 0.579, 0.4753], ["B", "1a", 0.7253, 0.0088, 0.3413], ["B", "1a", 0.7751, 0.2102, 0.9387], ["B", "1a", 0.7873, 0.643, 0.8057], ["B", "1a", 0.7961, 0.3825, 0.2155], ["B", "1a", 0.8018, 0.4165, 0.5556], ["B", "1a", 0.802, 0.6417, 0.9642], ["B", "1a", 0.806, 0.8415, 0.5966], ["B", "1a", 0.8716, 0.8542, 0.3462], ["B", "1a", 0.8725, 0.9852, 0.2238], ["B", "1a", 0.881, 0.2345, 0.3044], ["B", "1a", 0.8837, 0.0099, 0.4992], ["B", "1a", 0.8867, 0.2468, 0.4712], ["B", "1a", 0.958, 0.5808, 0.7249], ["B", "1a", 0.9616, 0.8387, 0.751], ["B", "1a", 0.9668, 0.6983, 0.5973]], "relaxed_in": "r²SCAN", "starting_structure": "a calculated one from the Materials Project"}, "values": {"r²SCAN_gap_without_the_coupling_eV": 0.95, "r²SCAN_gap_with_the_coupling_eV": 0.95, "valence_top_at": "near k = (0.48, −0.33, 0.19)", "conduction_bottom_at": "near k = (0.33, −0.02, 0.33)", "valence_spin_splitting_meV": 0, "conduction_spin_splitting_meV": 0}, "ground_state": {"method": "r²SCAN", "program": "dft", "energy_above_hull_meV_per_atom": 0, "magnetic_order": "none"}, "notes_on_the_results": {"notes": ["Without the coupling, neither edge is a threefold level that lies clear of the other bands, so no split-off energy is given.", "Spins at the valence edge: the band's two branches lie within 1 meV of each other. The edge is a valley away from the k-points at which time reversal makes them meet, so it has no linear coefficient.", "Spins at the conduction edge: the band's two branches lie within 1 meV of each other. The edge is a valley away from the k-points at which time reversal makes them meet, so it has no linear coefficient.", "The remaining notes are on the crystal's structure and ground state.", "Learned potentials relaxed some other structures of this formula and put them higher, and DFT didn't calculate them, so one may still be lower.", "At its size, the gap in r²SCAN is typically 20 to 40% too narrow, by our tests, and can be under half the real one."]}, "run_times": {"this_property": ["r²SCAN+SOC single point with band energies (62 atoms, 24 k-points, with a search for the band edges over many further k-points): 3.0 min on 16 vCPUs (AMD EPYC)."]}}